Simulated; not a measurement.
{"formula": "Ti5CrCo6", "space_group": "Cmmm", "property": "electric field gradients and quadrupole couplings", "method": {"name": "r²SCAN", "program": "dft", "known_error": "In our tests on 74 crystals, none a known magnet or with a U, 83 quadrupole couplings lay typically 10% from the measured ones, but small ones can be far off, and in four salts with nearly degenerate d orbitals Fe's Mössbauer splittings were mostly 1.6 to 3 times too large."}, "notes": ["The gradients are for atoms at rest. Vzz is the tensor's principal value of largest size. A coupling is the size of eQVzz/h, for the isotope's tabulated quadrupole moment Q (Stone, IAEA, INDC(NDS)-0833, 2021). A site's number counts its element's sites in the structure's order.", "The gradients are those of the magnetic state, whose order, uneven filling of the orbitals or slight distortion can give a site a gradient or an asymmetry that the structure's symmetry forbids. Where it makes a site's atoms differ, the largest is given. An NQR line leaves out the hyperfine field of that order, which would split it.", "The remaining notes are on the crystal's structure and ground state.", "r²SCAN can give a metal moments that are too large, or that the real one lacks, and can choose the wrong order."], "caution": "Some of these results are doubtful; see the notes after them.", "structure": {"cell": {"a": 4.198, "b": 12.582, "c": 5.938}, "sites": [["Ti", "2a", 0, 0, 0], ["Ti", "4i", 0, 0.3333, 0], ["Ti", "4j", 0, 0.339, 0.5], ["Cr", "2d", 0, 0, 0.5], ["Co", "4l", 0, 0.5, 0.2433], ["Co", "8n", 0, 0.1689, 0.25]], "relaxed_in": "r²SCAN", "starting_structure": "a calculated one from the Alexandria database"}, "values": {"sites": {"Ti1": {"Vzz_1e21_V_per_m2": -1.26, "asymmetry": 0.82, "isotope": "49Ti", "quadrupole_coupling_size_MHz": 7.53, "highest_NQR_line_MHz": 1.5}, "Ti2": {"Vzz_1e21_V_per_m2": -0.51, "asymmetry": 0.48, "isotope": "49Ti", "quadrupole_coupling_size_MHz": 3.07, "highest_NQR_line_MHz": 0.642}, "Ti3": {"Vzz_1e21_V_per_m2": -0.29, "asymmetry": 0.55, "isotope": "49Ti", "quadrupole_coupling_size_MHz": 1.74, "highest_NQR_line_MHz": 0.362}, "Cr": {"Vzz_1e21_V_per_m2": 0.6, "asymmetry": 0.98, "isotope": "53Cr", "quadrupole_coupling_size_MHz": 2.18, "highest_NQR_line_MHz": 1.25}, "Co1": {"Vzz_1e21_V_per_m2": 3.17, "asymmetry": 0.2, "Vzz_axis": "along b", "isotope": "59Co", "quadrupole_coupling_size_MHz": 32.2, "highest_NQR_line_MHz": 6.87}, "Co2": {"Vzz_1e21_V_per_m2": -1.74, "asymmetry": 0.38, "Vzz_axis": "along its bonds to Cr and Ti", "isotope": "59Co", "quadrupole_coupling_size_MHz": 17.6, "highest_NQR_line_MHz": 3.72}}}, "ground_state": {"method": "r²SCAN", "program": "dft", "energy_above_hull_meV_per_atom": 0, "magnetic_order": "ferromagnetic"}, "notes_on_the_results": {"notes": ["By Löwdin's projections, Co1's d orbitals hold 7.81 electrons, and dxy + dx²−y² − (dxz + dyz)/2 − dz² is +0.03, with z along the axis of Vzz; Co2's d orbitals hold 7.80 electrons, and dxy + dx²−y² − (dxz + dyz)/2 − dz² is −0.02, with z along the axis of Vzz. These counts move charge from anions to cations, so they compare only between sites with like neighbours, and to about 0.03 electron. A positive imbalance makes Vzz more positive, but uneven p orbitals, which aren't counted, often outweigh it.", "At Ti1, Ti2, Ti3 and Cr, a coarser mesh of k-points may change the gradient by up to a quarter, or by 0.04 × 10²¹ V/m² where it is small.", "Where the asymmetry is near 1, Vzz's sign and axis say little."]}, "run_times": {"this_property": ["r²SCAN single point with electric field gradients, 2 runs (12 atoms, spin-polarised): 39 s (540 k-points) and 89 s (1,200 k-points) on 16 vCPUs (AMD EPYC).", "r²SCAN single point (12 atoms, 540 k-points, spin-polarised): 52 s on 16 vCPUs (AMD EPYC).", "Together these used 48 vCPU-minutes."]}}